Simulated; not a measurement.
{"formula": "AgGa2AsSe2", "space_group": "I-4m2", "property": "point defect", "of": {"defect": "Ag vacancy"}, "method": {"name": "DD-RSH-CAM supercell at one k-point, with the atoms held where r²SCAN+rVV10 left them after a search in PBEsol, and corrected for its size", "program": "VASP 6.6.1, with our DFT code for the band gap and the permittivities, and pydefect 0.10.1 for the correction", "known_error": "This sort of defect wasn't checked systematically, but donors' levels deeper than 0.1 eV were 0.4 eV from measured ones on average, and anion vacancies' 0.2 eV."}, "notes": ["Those differ slightly, which adds to the error of any difference between the runs, and can by itself fail a check.", "The remaining notes are on the crystal's structure and ground state.", "r²SCAN+rVV10 puts Cu's and Ag's filled d levels too high, so such a compound's gap is typically 0.6 to 1.1 eV too narrow, and can close."], "caution": "Some of these results are doubtful; see the notes after them.", "structure": {"cell": {"a": 3.963, "c": 18.236}, "sites": [["Ag", "2a", 0, 0, 0], ["Ga", "4e", 0, 0, 0.3273], ["As", "2c", 0, 0.5, 0.25], ["Se", "4f", 0, 0.5, 0.5946]], "relaxed_in": "r²SCAN+rVV10", "starting_structure": "a calculated one, made by putting other elements into a structure from the Materials Project or the Crystallography Open Database and relaxing it with the learned potential PET-OMat"}, "values": {"host_band_gap_eV": 1.18, "stable_charges": [0, -1], "further_charges_may_be_stable": true, "transition_levels": [{"charges": "0/-1", "above_valence_band_eV": null, "below_conduction_band_eV": null}]}, "ground_state": {"method": "r²SCAN+rVV10", "program": "our DFT code", "energy_above_hull_meV_per_atom": 24, "magnetic_order": "none"}, "notes_on_the_results": {"notes": ["Charges from +1 to −1 were calculated, in a supercell of 54 atoms whose images lie 11.9 Å apart. There, at one mean-value k-point, away from Γ, VASP relaxed six defect structures with PBEsol, and then, with r²SCAN+rVV10, the best at each charge that the defect held. A relaxation stops, often at its first step in the second functional, once it is predicted to gain under 4 meV more in the first or 8 meV in the second, and that gain is counted. One that runs out of steps may have up to 50 meV left. The size correction (after Kumagai and Oba) uses a static permittivity of 9.8 to 11.4 by axis, from our DFT code's perturbation theory with r²SCAN. That functional gives this crystal a direct gap of only 0.40 eV, so the permittivity is a rough one, from a coarse k-mesh that avoids the points of high symmetry.", "VASP then ran DD-RSH-CAM on two of the defect's structures and on the perfect cell, with the atoms held. Those are the states that were stable in r²SCAN or might become so, and the hybrid hasn't tested any other charge. The valence-band top is the perfect cell's highest level, moved by r²SCAN's step from its k-point to the true top, and the gap of 1.2 eV is DD-RSH-CAM's by our DFT code. DD-RSH-CAM's share of exact exchange falls from 100% at short range to 11% at long range, which is the inverse of the crystal's electronic permittivity, and is half way between at 0.4 Å.", "As the Fermi level rises through the gap, the defect's charge goes from 0 to −1. (0/−1) isn't settled: at a charge of 0, the search for a trapped hole found only one that has at most a quarter of its orbital on any one atom, and whose depth this method can't give. It isn't known whether the defect can turn positive.", "Counting from the valence-band top, the study from r²SCAN+rVV10's energies, in HSE06's gap of 0.9 eV, has (0/−1) not settled.", "At a charge of −1, its 4 nearest Se (at first 2.63 Å away) move about 0.2 Å inwards.", "In DD-RSH-CAM some of the charge is in a band at a charge of 0, so that state is left out.", "These further numbers aren't settled. A state at a charge of 0 isn't counted, since some of the charge is in a band. If it is counted, then by DD-RSH-CAM's own states, at 0 and −1, (0/−1) lies 0.12 eV above the valence-band top. The energy of a hole in a wide orbital depends on the cell. At its one k-point, the perfect crystal's highest filled level lies 0.28 eV below the valence-band top, and the hole gains up to 0.18 eV by exchange with itself."]}, "run_times": {"this_property": ["Our DFT code, r²SCAN DFPT permittivity and Born charges with their ground state (6 atoms, 256 k-points, further k-points of its own for the field's response): 28 s on 16 vCPUs (AMD EPYC).", "Our DFT code, RPA@r²SCAN dielectric matrix at one q-point with its ground state (6 atoms, 9 k-points, 1,286 empty bands, 150 eV screening cutoff): 26 s on 16 vCPUs (AMD EPYC).", "Our DFT code, DD-RSH-CAM single point (6 atoms, 147 k-points): 61 s on 16 vCPUs (AMD EPYC).", "Our DFT code, r²SCAN single point, 2 runs (6 atoms): 11 s (256 k-points) and 16 s (64 k-points) on 4 vCPUs.", "Our DFT code, r²SCAN single point with band energies, 4 runs (6 atoms): from 9 s (243 k-points, bands at 3 k-points) to 15 s (243 k-points, bands at 87 k-points) on 4 vCPUs, summing to 43 s.", "Our DFT code, HSE06 single point, 2 runs (6 atoms, 147 k-points): 32 to 40 s each on 16 vCPUs (AMD EPYC).", "Our DFT code, r²SCAN DFPT permittivity and Born charges with their ground state (6 atoms, 64 k-points): 4.3 min on 4 vCPUs (AMD EPYC).", "Our DFT code, r²SCAN DFPT Γ-point phonons with their ground state (6 atoms, 64 k-points): 12 min on 4 vCPUs (AMD EPYC).", "pydefect, finite-size charge corrections, 10 runs: 2 to 3 s each on 4 vCPUs (AMD EPYC), summing to 29 s.", "Its runs, timed or not, include those on the perfect crystal, and the semilocal search for the defect's structures."]}}